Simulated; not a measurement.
{"formula": "MgZr2Au2", "space_group": "P4/mbm", "property": "plasma frequency and Fermi velocity", "method": {"name": "r²SCAN", "program": "The DFT code and BoltzTraP2 26.3.1", "known_error": "In our tests on 28 metals, its plasma frequencies missed the measured ones by 13% in the median and were mostly too high, most of all in the magnets Fe and FeSn, at 1.7 and 2.6 times the measured."}, "notes": ["BoltzTraP2 interpolated the bands from 268 irreducible k-points. The sums over the Fermi surface are at 300 K, without spin–orbit coupling. The plasma frequency is Drude's, unscreened. All electrons are taken to have one mean free path λ, which isn't calculated. Correlations that make electrons heavier are left out."], "structure": {"cell": {"a": 7.565, "c": 3.589}, "sites": [["Mg", "2a", 0, 0, 0], ["Zr", "4h", 0.1699, 0.6699, 0.5], ["Au", "4g", 0.3684, 0.8684, 0]], "relaxed_in": "r²SCAN", "starting_structure": "a calculated one from the Alexandria database"}, "values": {"plasma_frequency_eV": 3.31, "rms_fermi_velocity_1e5_m_per_s": 3.73, "resistivity_times_mean_free_path_1e-16_ohm_m2": 17.4, "lowest_plasma_frequency_eV": 2.65, "highest_plasma_frequency_eV": 4.34, "resistivity_times_mean_free_path_along_best_axis_1e-16_ohm_m2": 10.6, "resistivity_times_mean_free_path_along_worst_axis_1e-16_ohm_m2": 25.7}, "ground_state": {"method": "r²SCAN", "program": "dft", "energy_above_hull_meV_per_atom": 17, "magnetic_order": "none"}, "notes_on_the_results": {"notes": ["The plasma frequency is 2.65 eV in the ab plane and 4.34 along c, with a root mean square of 3.31. On their own k-mesh, these sums have 0.62 states per eV and atom at the Fermi level.", "The resistivity times λ is 25.7 × 10⁻¹⁶ Ω m² in the ab plane and 10.6 along c, with a harmonic mean of 17.4."]}, "run_times": {"this_property": ["r²SCAN single point with band energies (10 atoms, 216 k-points, bands at 48 k-points): 16 s on 4 vCPUs (AMD EPYC).", "r²SCAN single point with band energies, 4 runs (10 atoms, 216 k-points): from 10 s (bands at 112 k-points) to 21 s (bands at 320 k-points) on 16 vCPUs (AMD EPYC), summing to 63 s.", "BoltzTraP2, band interpolation and Boltzmann transport, 3 runs (10 atoms, 8 bands): from 3 s (48 irreducible k-points) to 3 s (268 irreducible k-points) on 4 vCPUs (AMD EPYC), summing to 9 s.", "Together these used 18 vCPU-minutes."]}}